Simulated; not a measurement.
{"formula": "La2Co2AlC", "space_group": "Immm", "property": "electric field gradients and quadrupole couplings", "method": {"name": "r²SCAN", "program": "dft", "known_error": "In our tests on 74 crystals, none a known magnet or with a U, 83 quadrupole couplings lay typically 10% from the measured ones, but small ones can be far off, and in four salts with nearly degenerate d orbitals Fe's Mössbauer splittings were mostly 1.6 to 3 times too large."}, "notes": ["The gradients are for atoms at rest. Vzz is the tensor's principal value of largest size. A coupling is the size of eQVzz/h, for the isotope's tabulated quadrupole moment Q (Stone, IAEA, INDC(NDS)-0833, 2021).", "The gradients are those of the magnetic state, whose order, uneven filling of the orbitals or slight distortion can give a site a gradient or an asymmetry that the structure's symmetry forbids. Where it makes a site's atoms differ, the largest is given. An NQR line leaves out the hyperfine field of that order, which would split it."], "caution": "Some of these results are doubtful; see the notes after them.", "structure": {"cell": {"a": 4.216, "b": 6.024, "c": 9.065}, "sites": [["La", "4i", 0, 0, 0.3109], ["Co", "4g", 0, 0.2056, 0], ["Al", "2b", 0, 0.5, 0.5], ["C", "2d", 0.5, 0, 0.5]], "relaxed_in": "r²SCAN", "starting_structure": "a calculated one, made by putting other elements into a structure from the Materials Project or the Crystallography Open Database and relaxing it with the learned potential PET-OMat"}, "values": {"sites": {"La": {"Vzz_1e21_V_per_m2": 12.2, "asymmetry": 0.48, "isotope": "139La", "quadrupole_coupling_size_MHz": 61.0, "highest_NQR_line_MHz": 12.8}, "Co": {"Vzz_1e21_V_per_m2": -4.08, "asymmetry": 0.84, "isotope": "59Co", "quadrupole_coupling_size_MHz": 41.4, "highest_NQR_line_MHz": 8.2}, "Al": {"Vzz_1e21_V_per_m2": -4.05, "asymmetry": 0.48, "Vzz_axis": "along a", "isotope": "27Al", "quadrupole_coupling_size_MHz": 14.3, "highest_NQR_line_MHz": 4.13}, "C": {"Vzz_1e21_V_per_m2": -3.2, "asymmetry": 0.01}}}, "ground_state": {"method": "r²SCAN", "program": "dft", "energy_above_hull_meV_per_atom": 0, "magnetic_order": "antiferromagnetic"}, "notes_on_the_results": {"notes": ["By Löwdin's projections, Al's p orbital along the axis of Vzz holds 0.97 electrons, and the two across it 0.79 each on average. These counts move charge from anions to cations, so they compare only between sites with like neighbours, and to about 0.03 electron. In our tests an imbalance of under 0.2 electron followed the gradient poorly.", "At La, Co and C, a coarser mesh of k-points may change the gradient by up to a quarter, or by 0.04 × 10²¹ V/m² where it is small.", "Where the asymmetry is near 1, Vzz's sign and axis say little.", "The remaining notes are on the crystal's structure and ground state.", "DFT often gives a metal weak moments that the real one lacks, so this one's may not be real."]}, "run_times": {"this_property": ["r²SCAN single point with electric field gradients, 2 runs (12 atoms, spin-polarised): 84 s (384 k-points) and 2.1 min (864 k-points) on 16 vCPUs (AMD EPYC).", "r²SCAN single point (12 atoms, 384 k-points, spin-polarised): 94 s on 16 vCPUs (AMD EPYC).", "Together these used 81 vCPU-minutes."]}}